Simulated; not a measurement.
{"what": "The passage of one Ta atom through monolayer 1H-MoSe₂ with a vacancy of one Mo and three of its Se neighbours (cut from the upper face).", "series": ["Metals through monolayer 1H-MoSe₂ with a vacancy of one Mo and three of its Se neighbours (cut from the upper face) (the metal changes)", "Ta through openings in monolayer 1H-MoSe₂ (the opening changes)"], "method": "Plane-wave PAW DFT in our DFT code, with a smooth cutoff about 450 eV, Gaussian smearing of 0.01 eV, a dipole correction and a search for lower electronic states at each minimum and top. Structures, and every value that names no other method, are from r²SCAN+rVV10 on Γ alone, at its own lattice constant. The values of HSE06+rVV10, rev-vdW-DF2, RPBE are single points at those structures, and not their own minima or saddles. HSE06's rVV10 has our DFT code's own fitted damping. RPBE has no dispersion. Each value under energies includes the change that r²SCAN+rVV10 gave on a Γ-centred 3×3 k-mesh. The periodic cell is neutral, with one guest, and the sheet free-standing, with no substrate, metal film or field. Energies are static, with no zero-point or thermal terms, and with collinear spin and no spin–orbit coupling.", "search": "The learned potential PET-MAD-S 1.6 proposed the structures: it dropped the atom on up to ten spots of each face (or of one, where they're alike) and put it at 16 random places in the sheet, all within 2.5 Å of the defect's middle, and relaxed 15 ways through, of which 2 had their minima relaxed in DFT. The minima and tops given here were then relaxed in r²SCAN+rVV10, with every atom free and the cell fixed, the tops by a climbing elastic band. The atom was also dropped into the widest channel, and straight over the potential's best landing, in r²SCAN+rVV10 itself. The path is the lowest over all those hops, which may be joined through copies by symmetry. Hops that looked far lower than the highest weren't climbed. No path was tried on which the atom stays behind in place of one of the sheet's, so a lower route may exist. Bands were split at their relaxed dips, which then count as stops.", "lab_check": "The barriers are unchecked, as we found no measured one for a metal's passage through a known opening. Against related measurements, mostly on supported sheets or bulk crystals, r²SCAN+rVV10 missed two of our marks. Taking a top under the free atom's energy plus 0.3 eV as passable, it gave 4 of 5 reported outcomes (3 of them inferred with DFT's help), but not the only one that was blocked, Au at bilayer silica. For K on graphene it gave a binding 46% (0.46 eV) stronger, and a height just over 7% lower, than those on graphite, against marks of 25% and 7%. It met our marks on 6 bond lengths in graphene's holes (1.2% off on average; 4 are EXAFS fits of N-doped carbon powders) and on adatoms' sites and magnetism (5 of 6 right, but not Co's site).", "known_errors": "The search can miss a lower path or minimum. A second one, with other random starts and twice the effort, moved 5 of 58 random cases' barriers by over 0.1 eV: one down by 0.4 eV (53%), and four up by 8 to 14%. Another learned potential led DFT to a barrier over 0.1 eV lower in 2 of 27 (by 4 to 5%), and to such a deeper minimum in 1 of 28 (by 7% of its binding). Cells about twice as large moved 10 barriers by 0.05 eV on average (1.5% of their mean, but 45% of the smallest), and their binding energies by up to 7%, though the cases that depend most on the k-mesh weren't among them. In 4 cases VASP, on the same structures, differed by up to 0.02 eV in the barrier (at most 8%) and up to 0.13 eV in the binding energy (29% of that one).", "definitions": "A minimum counts if the guest has pulled none of the sheet's atoms from its place and lies within 3.3 Å of the defect's axis, or else only where no other was found. A landing is the lowest such one that an atom dropped from that side relaxed into, which can lie within the sheet, or at which the proposed paths stopped at over 2.2 Å from the middle on that side, if the way from there has the same top. A barrier is the path's top over that landing, so it leaves out the energy to get away again afterwards. The binding energy is the free atom's and the empty sheet's, less that of the deepest minimum that counts, which needn't lie on the path. A height is over the sheet's middle plane, as that lies about the atom. The solid metal is bcc Ta.", "empty_sheet": {"cell": "Mo26Se51", "unstrained_lattice_constant_A": 3.304, "faces_are_alike": false, "widest_straight_channel_radius_to_the_nuclei_A": 1.8, "cell_moment_muB": {"r²SCAN+rVV10": 0.0, "HSE06+rVV10": 0.0, "rev-vdW-DF2": 0.0, "RPBE": 0.0}, "highest_filled_and_lowest_empty_level_from_the_upper_vacuum_eV": {"r²SCAN+rVV10": [-5.38, -4.5], "HSE06+rVV10": [-5.7, -4.41]}, "about": "This is the lowest form that was found from starts near the plain cut. One whose atoms have hopped to other sites could be lower.", "largest_move_as_the_opening_relaxed_A": 2.61, "rebuilt": "Its lowest form that was found, which is used here, has moved one Se from a height of -1.7 to 0.9 Å."}, "free_atom_moment_muB": {"r²SCAN+rVV10": 3.0, "HSE06+rVV10": 3.0, "rev-vdW-DF2": 3.0, "RPBE": 3.0}, "outcome": "The lowest drop from below turned the rebuilt opening over, by moving one of its atoms across the sheet. The guest can pass without that, so the lower landing is taken instead as a minimum on the path, at about the same height, which has about the same energy in r²SCAN+rVV10 on the coarser k-mesh. A negative barrier means that those single points put the top's structure under the landing's, so that they show no barrier at that structure. In r²SCAN+rVV10 the opening holds the atom 6.9 eV more tightly than the perfect sheet does, so getting away costs more than passing. In its deepest minimum the guest has opened a bond of the sheet, and pushed one Se 1.8 Å from its site. That minimum still counts, as each atom keeps at least half of its bonds.", "energies": {"barrier_from_above_eV": {"r²SCAN+rVV10": 0.08, "HSE06+rVV10": 0.14, "rev-vdW-DF2": 0.04, "RPBE": -0.01}, "barrier_from_below_eV": {"r²SCAN+rVV10": 0.31, "HSE06+rVV10": 0.27, "rev-vdW-DF2": 0.38, "RPBE": 0.4}, "binding_energy_eV": {"r²SCAN+rVV10": 9.38, "HSE06+rVV10": 9.34, "rev-vdW-DF2": 9.23, "RPBE": 8.63}, "top_over_the_free_atom_eV": {"r²SCAN+rVV10": -8.98, "HSE06+rVV10": -9.02, "rev-vdW-DF2": -8.83, "RPBE": -8.12}, "top_over_the_deepest_minimum_eV": {"r²SCAN+rVV10": 0.4, "HSE06+rVV10": 0.32, "rev-vdW-DF2": 0.4, "RPBE": 0.51}, "deepest_minimum_over_the_solid_metal_eV": {"r²SCAN+rVV10": -1.07}, "top_over_the_solid_metal_eV": {"r²SCAN+rVV10": -0.68}, "deepest_minimum_over_an_adatom_on_the_perfect_sheet_eV": {"r²SCAN+rVV10": -6.87, "HSE06+rVV10": -6.95, "rev-vdW-DF2": -6.9, "RPBE": -6.93}, "top_over_an_adatom_on_the_perfect_sheet_eV": {"r²SCAN+rVV10": -6.47, "HSE06+rVV10": -6.63, "rev-vdW-DF2": -6.49, "RPBE": -6.41}}, "agreement": {"barrier_from_above": "The 4 functionals span 0.15 eV, and differ in sign.", "binding_energy": "The 4 functionals span 0.75 eV (8% of r²SCAN+rVV10's value), and agree on the sign.", "top_over_the_free_atom": "The 4 functionals span 0.90 eV (10% of r²SCAN+rVV10's value), and agree on the sign."}, "landing_from_above": {"height_A": 0.23, "nearest_neighbours_A": {"Se": [2.52, 2.52, 2.55, 2.7], "Mo": [2.72, 2.72, 3.37, 3.38]}, "guest_hirshfeld_moment_muB": 0.17, "guest_bader_charge_e": 1.27, "largest_move_of_a_sheet_atom_A": 0.49, "cell_moment_muB": {"r²SCAN+rVV10": 1.0, "HSE06+rVV10": 1.0, "rev-vdW-DF2": 1.0, "RPBE": 1.0}, "highest_filled_and_lowest_empty_level_from_the_upper_vacuum_eV": {"r²SCAN+rVV10": [-5.3, -4.89], "HSE06+rVV10": [-5.61, -4.83]}}, "landing_from_below": {"height_A": -0.17, "nearest_neighbours_A": {"Se": [2.48, 2.48, 2.52], "Mo": [3.0, 3.0, 3.22, 3.22, 3.35, 3.35]}, "guest_hirshfeld_moment_muB": 0.1, "guest_bader_charge_e": 1.23, "largest_move_of_a_sheet_atom_A": 0.72, "cell_moment_muB": {"r²SCAN+rVV10": 1.0, "HSE06+rVV10": 1.0, "rev-vdW-DF2": 1.0, "RPBE": 1.0}, "highest_filled_and_lowest_empty_level_from_the_upper_vacuum_eV": {"r²SCAN+rVV10": [-5.58, -5.28], "HSE06+rVV10": [-5.82, -5.17]}}, "deepest_minimum": {"height_A": -0.11, "nearest_neighbours_A": {"Se": [2.47, 2.51, 2.52, 2.54], "Mo": [3.12, 3.15, 3.18, 3.24, 3.37, 3.41]}, "guest_hirshfeld_moment_muB": 0.11, "guest_bader_charge_e": 1.43, "sheet_bonds_opened": ["Mo–Se from 2.61 to 4.33 Å"], "largest_move_of_a_sheet_atom_A": 1.82, "cell_moment_muB": {"r²SCAN+rVV10": 1.0, "HSE06+rVV10": 1.0, "rev-vdW-DF2": 1.0, "RPBE": 1.0}, "highest_filled_and_lowest_empty_level_from_the_upper_vacuum_eV": {"r²SCAN+rVV10": [-5.43, -4.94], "HSE06+rVV10": [-5.73, -4.81]}}, "top_of_the_path": {"height_A": 0.18, "nearest_neighbours_A": {"Se": [2.51, 2.53, 2.55, 2.74], "Mo": [2.75, 2.78, 3.23, 3.41]}, "guest_hirshfeld_moment_muB": 0.1, "guest_bader_charge_e": 1.3, "largest_move_of_a_sheet_atom_A": 0.6, "cell_moment_muB": {"r²SCAN+rVV10": 1.0, "HSE06+rVV10": 1.0, "rev-vdW-DF2": 1.0, "RPBE": 1.0}, "highest_filled_and_lowest_empty_level_from_the_upper_vacuum_eV": {"r²SCAN+rVV10": [-5.26, -5.0], "HSE06+rVV10": [-5.59, -4.9]}, "energy_of_bending_the_sheet_alone_eV": 1.4}, "path": {"about": "From above to below, in r²SCAN+rVV10, without the finer mesh. Energies count from the landing from above, and the images' include the smearing's entropy.", "steps": [{"minimum_eV": 0.0, "height_A": 0.23, "nearest_neighbours_A": {"Se": [2.52, 2.52, 2.55, 2.7], "Mo": [2.72, 2.72, 3.37, 3.38]}}, {"hop": "climbed", "top_eV": 0.08, "images_height_A": [0.23, 0.18, 0.08, -0.06, -0.17], "images_eV": [0.0, 0.08, -0.01, -0.12, -0.21], "images_cell_moment_muB": [1.0, 1.0, 1.0, 1.0, 1.0]}, {"minimum_eV": -0.21, "height_A": -0.17, "nearest_neighbours_A": {"Se": [2.48, 2.48, 2.52], "Mo": [3.0, 3.0, 3.22, 3.22, 3.35, 3.35]}}], "crosses_this_far_from_the_axis_A": 0.4, "higher_paths_tops_eV": [0.94, 0.94, 1.45]}, "structures": {"about": "Cartesian positions in Å, from r²SCAN+rVV10, of the guest and of 24 of the sheet's atoms about its way.", "cell": [[14.866, 8.583, 0.0], [-14.866, 8.583, 0.0], [0.0, 0.0, 17.0]], "empty": ["Mo 3.38 0.04 -0.09", "Se 4.93 -0.96 1.61", "Se 4.98 -0.91 -1.74", "Se -3.30 1.85 1.64", "Se -3.29 1.95 -1.73", "Se 1.49 -0.78 -1.33", "Mo -1.69 2.83 -0.02", "Se 0.00 1.38 0.90", "Mo 1.69 2.83 -0.02", "Se 3.30 1.85 1.64", "Se 3.29 1.95 -1.73", "Se 1.67 4.68 1.64", "Mo -1.67 -2.89 -0.21", "Se 0.00 -3.60 1.54", "Se 0.00 -3.84 -1.81", "Mo 1.67 -2.88 -0.21", "Se 3.24 -3.75 1.56", "Se 3.32 -3.85 -1.78", "Se -3.24 -3.75 1.56", "Se -3.32 -3.85 -1.78", "Se -4.93 -0.96 1.61", "Se -4.98 -0.91 -1.74", "Mo -3.38 0.04 -0.09", "Se -1.49 -0.77 -1.32"], "landing_from_above": ["Ta 0.00 -0.80 0.15", "Mo 3.27 -0.02 -0.10", "Se 4.87 -0.99 1.58", "Se 4.95 -0.92 -1.73", "Se -3.31 1.80 1.65", "Se -3.24 1.92 -1.69", "Se 1.61 -0.86 -1.79", "Mo -1.68 2.82 0.06", "Se 0.00 1.50 1.26", "Mo 1.68 2.82 0.06", "Se 3.31 1.80 1.65", "Se 3.24 1.92 -1.69", "Se 1.68 4.69 1.71", "Mo -1.74 -2.85 -0.26", "Se 0.00 -3.11 1.56", "Se 0.00 -3.84 -1.84", "Mo 1.73 -2.85 -0.26", "Se 3.25 -3.74 1.52", "Se 3.38 -3.86 -1.85", "Se -3.25 -3.74 1.52", "Se -3.38 -3.86 -1.85", "Se -4.87 -0.99 1.58", "Se -4.95 -0.92 -1.73", "Mo -3.27 -0.02 -0.10", "Se -1.61 -0.86 -1.79"], "landing_from_below": ["Ta 0.00 -0.19 -0.22", "Mo 3.22 -0.05 -0.13", "Se 4.84 -0.96 1.57", "Se 4.94 -0.91 -1.74", "Se -3.27 1.79 1.60", "Se -3.25 1.91 -1.69", "Se 1.65 -0.86 -1.95", "Mo -1.60 2.74 0.02", "Se 0.00 1.56 1.59", "Mo 1.60 2.74 0.02", "Se 3.27 1.79 1.60", "Se 3.25 1.91 -1.69", "Se 1.66 4.64 1.68", "Mo -1.62 -2.71 -0.21", "Se 0.00 -3.48 1.53", "Se 0.00 -3.80 -1.79", "Mo 1.62 -2.71 -0.21", "Se 3.19 -3.68 1.54", "Se 3.28 -3.81 -1.77", "Se -3.19 -3.68 1.54", "Se -3.28 -3.81 -1.77", "Se -4.84 -0.96 1.57", "Se -4.94 -0.91 -1.74", "Mo -3.22 -0.05 -0.13", "Se -1.65 -0.86 -1.95"], "deepest_minimum": ["Ta -0.11 0.01 -0.06", "Mo 3.26 -0.01 -0.03", "Se 4.87 -0.98 1.64", "Se 4.92 -0.92 -1.67", "Se -3.28 1.85 1.64", "Se -3.23 1.94 -1.70", "Se 1.59 -0.91 -1.70", "Mo -1.57 2.77 0.05", "Se -0.05 1.74 1.78", "Mo 1.54 2.73 0.08", "Se 3.26 1.84 1.68", "Se 3.22 1.89 -1.63", "Se 1.64 4.66 1.69", "Mo -1.41 -2.95 -0.27", "Se 0.15 -1.79 1.61", "Se -0.01 -3.96 -2.02", "Mo 1.44 -3.02 -0.27", "Se 3.05 -3.79 1.50", "Se 3.28 -3.80 -1.82", "Se -3.03 -3.73 1.50", "Se -3.26 -3.79 -1.78", "Se -4.84 -0.95 1.59", "Se -4.94 -0.94 -1.72", "Mo -3.25 0.04 -0.11", "Se -1.64 -0.94 -1.81"], "top_of_the_path": ["Ta 0.09 -0.68 0.12", "Mo 3.25 -0.07 -0.12", "Se 4.87 -1.00 1.56", "Se 4.96 -0.92 -1.75", "Se -3.32 1.82 1.64", "Se -3.26 1.92 -1.68", "Se 1.65 -0.90 -1.86", "Mo -1.68 2.80 0.05", "Se -0.03 1.51 1.43", "Mo 1.63 2.79 0.07", "Se 3.27 1.76 1.64", "Se 3.22 1.90 -1.67", "Se 1.66 4.68 1.72", "Mo -1.71 -2.77 -0.24", "Se 0.03 -3.00 1.57", "Se -0.01 -3.82 -1.83", "Mo 1.74 -2.83 -0.29", "Se 3.25 -3.73 1.50", "Se 3.38 -3.88 -1.87", "Se -3.22 -3.71 1.53", "Se -3.35 -3.83 -1.83", "Se -4.87 -0.98 1.58", "Se -4.93 -0.92 -1.73", "Mo -3.25 -0.02 -0.09", "Se -1.54 -0.80 -1.79"]}, "run_times": ["relaxation with r²SCAN+rVV10 in our DFT code (3 atoms): 7 s on 8 vCPUs (AMD EPYC).", "starting structures, relaxed by the learned potential PET-MAD-S 1.6 (77 atoms): 65 s on 4 vCPUs (AMD EPYC).", "r²SCAN+rVV10 relaxations in our DFT code, with searches for lower electronic states, 40 runs (77 to 78 atoms): 201 to 6,429 s each on 16 vCPUs (AMD EPYC, AMD EPYC 9755, Intel Xeon).", "a search for resting places and paths, by the learned potential PET-MAD-S 1.6 (78 atoms): 575 s on 8 vCPUs (Intel Xeon).", "r²SCAN+rVV10 climbing elastic band in our DFT code, with a search for lower electronic states at its top, 9 runs (78 atoms): 1,766 to 6,642 s each on 16 vCPUs (AMD EPYC, Intel Xeon, Intel Xeon Platinum 8375C).", "single points in our DFT code, with searches for lower electronic states, by r²SCAN+rVV10, rev-vdW-DF2, RPBE, 6 runs (1 to 78 atoms): 84 to 1,587 s each on 16 vCPUs (AMD EPYC, AMD EPYC 9755, Intel Xeon).", "HSE06+rVV10 single point in our DFT code, started from r²SCAN+rVV10's, with searches for lower electronic states, 4 runs (78 atoms): 54 to 122 s each on one H100.", "single points in our DFT code, with searches for lower electronic states, by r²SCAN+rVV10 (77 atoms): 481 s on 16 vCPUs (AMD EPYC).", "HSE06+rVV10 single point in our DFT code, started from r²SCAN+rVV10's, with searches for lower electronic states, 2 runs (1 to 77 atoms): 16 to 182 s each on one H200.", "r²SCAN+rVV10 relaxation of the solid metal in our DFT code (1 atoms): 20 s on 8 vCPUs (AMD EPYC)."]}